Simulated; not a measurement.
{"material": "amorphous Si₄₂Al₃₉B₁₉ oxide", "family": "silicate glasses and oxynitrides", "design": {"base": "Si", "second": "Al", "second_percent": 39, "third": "B", "third_percent": 19, "fourth": null, "fourth_percent": 0, "nitrogen": 0}, "nominal_atomic_percent": {"Al": 14.39, "B": 7.01, "O": 63.1, "Si": 15.5}, "method": "One cell of this glass, which learned potentials quenched from the melt and DFT then relaxed. One cell's values scatter about the glass's. Springs kept the hot anions from pairing. So fast a quench leaves more disorder than a real glass has, and the composition may really crystallise or unmix. VASP then calculated the cells in r²SCAN+rVV10 at one k-point, without spin. A cell counts as relaxed if no force is over 0.15 eV/Å. A learned potential proposes how the ions follow a strain or a field, and directions in which it slides are pinned. That can leave one cell's modulus a fifth too high. The moduli are Voigt's averages, an upper bound. Neighbours are counted within 1.32 times the cation's usual distance to its three nearest anions, and their means are over the cations. The mean bond length averages each kind of bond's median. The formation energy is from the elements' crystals and molecules, whose runs had their own cutoff and k-meshes, with no correction. The electrons' responses are plain r²SCAN's. The spectrum is of independent electrons on a finer mesh, with the empty bands raised by HSE06's shift. Tauc's line is fitted where α is 30,000 to 200,000 per cm, and no gap is given where it ends well below the cells' lowest transitions. The index is at 633 nm, from ε∞ in a finite field, with that spectrum's dispersion.", "check_against_measurements": {"summary": "Against measurements on dense films and bulk glasses of oxides and oxynitrides, this method's mean error, and its root-mean-square error in a change, were: density 1% low and 5% (45 cases); Young's modulus 18% low and 21% (29 cases); index 1% high and 3% (34 cases); dielectric constant κ 3% low and 37% (76 cases); Tauc gap 13% low and 23% (31 cases, and 1 with no value). Over amorphous materials of all sorts, they were 1% high and 2% for 50 bond lengths, and 1% high and 13% for 53 coordination numbers. No formation energy or thermal conductivity was compared.", "properties": {"density": {"bar": "met", "least_change_taken_as_resolved": "12%"}, "Young's modulus": {"bar": "missed, with an error in a change of 21% (23% among films), against a bar of 11% and 64% for predicting no change", "least_change_taken_as_resolved": "26%"}, "refractive index": {"bar": "missed, with an error in a change of 4.1% among films, against a bar of 3.5% and 19% for predicting no change", "least_change_taken_as_resolved": "7%"}, "dielectric constant κ": {"bar": "missed, with an error in a change of 37% (45% among films), against a bar of 15% and 90% for predicting no change", "least_change_taken_as_resolved": "57%"}, "Tauc gap": {"bar": "missed, with an error in a change of 23%, against a bar of 9% and 39% for predicting no change", "least_change_taken_as_resolved": "26%"}, "mean bond length": {"bar": "missed, with an error in a change of 2.7% among films, against a bar of 2% and 22% for predicting no change", "least_change_taken_as_resolved": "4%"}, "mean coordination number": {"bar": "missed, with an error in a change of 13% (15% among films), against a bar of 10% and 69% for predicting no change", "least_change_taken_as_resolved": "17%"}}}, "atoms_in_the_cell": {"Al": 15, "B": 7, "O": 65, "Si": 16}, "density_g_per_cm3": 2.364, "youngs_modulus_gpa": 73.23, "mean_coordination": 3.842, "mean_bond_length_angstrom": 1.651, "formation_energy_ev_per_atom": -2.939, "bulk_modulus_gpa": 53.449, "shear_modulus_gpa": 28.793, "failures": [], "structure_from_the_learned_potential": {"cubic_cell_side_angstrom": 11.148, "positions_angstrom": {"Al": [[3.745, 10.747, 5.19], [3.151, 3.335, 0.895], [3.426, 9.273, 2.765], [9.2, 1.68, 8.496], [1.022, 0.923, 7.84], [0.456, 0.355, 5.079], [2.639, 2.441, 5.556], [3.936, 7.553, 0.384], [2.051, 8.145, 9.548], [7.04, 0.002, 8.975], [5.576, 2.016, 5.262], [8.974, 4.313, 1.206], [4.188, 1.165, 7.866], [0.981, 8.512, 1.196], [3.944, 7.657, 5.494]], "B": [[6.05, 8.489, 1.868], [2.496, 2.775, 9.422], [6.86, 10.859, 4.969], [3.864, 9.604, 7.902], [2.295, 5.314, 5.202], [10.311, 10.666, 1.45], [0.723, 4.736, 1.71]], "O": [[5.539, 0.176, 5.144], [4.124, 9.101, 4.4], [6.788, 9.48, 2.363], [7.505, 10.002, 5.8], [2.64, 4.064, 4.987], [8.764, 3.182, 7.789], [5.193, 6.727, 6.14], [2.559, 1.668, 8.525], [2.987, 6.388, 4.418], [1.415, 5.763, 6.12], [8.453, 4.32, 5.323], [7.494, 0.647, 1.288], [2.266, 6.353, 9.742], [0.718, 0.945, 3.478], [2.395, 2.295, 2.013], [10.902, 5.436, 10.133], [5.601, 0.863, 8.693], [9.337, 7.557, 9.758], [8.174, 1.057, 9.91], [10.278, 6.149, 4.944], [1.861, 10.258, 5.059], [1.629, 3.802, 9.158], [2.794, 8.354, 6.621], [2.046, 8.074, 2.683], [3.046, 9.445, 8.941], [3.348, 2.766, 10.435], [8.254, 6.348, 3.473], [0.464, 8.419, 8.975], [0.384, 8.236, 5.795], [7.838, 6.786, 5.991], [4.701, 3.8, 1.461], [3.702, 10.773, 7.02], [1.334, 5.421, 2.749], [10.026, 0.558, 0.608], [7.503, 0.245, 3.889], [3.567, 6.31, 1.588], [1.188, 1.633, 6.168], [6.874, 9.534, 9.567], [4.688, 8.694, 1.639], [10.054, 10.94, 5.638], [10.843, 1.41, 8.737], [3.186, 1.206, 4.35], [9.339, 10.22, 2.343], [8.362, 0.264, 7.683], [0.98, 10.389, 7.372], [6.716, 7.125, 8.323], [9.39, 9.046, 7.498], [2.934, 10.83, 2.372], [11.001, 7.302, 0.775], [8.738, 2.861, 0.409], [2.394, 8.431, 0.138], [4.992, 7.69, 10.206], [6.985, 2.309, 6.143], [1.637, 4.511, 0.567], [6.54, 7.236, 1.637], [10.635, 4.32, 1.778], [5.079, 9.001, 7.799], [4.186, 2.233, 6.428], [5.643, 5.469, 3.384], [6.661, 4.752, 7.156], [7.256, 4.444, 2.03], [5.601, 2.801, 3.74], [10.444, 6.627, 7.526], [8.775, 5.865, 0.505], [0.343, 10.058, 1.381]], "Si": [[5.677, 3.959, 2.683], [2.537, 6.482, 2.782], [1.483, 9.282, 6.341], [9.98, 6.587, 10.894], [7.737, 3.622, 6.649], [2.229, 1.018, 2.925], [5.928, 8.333, 9.058], [8.622, 1.305, 0.308], [7.812, 10.728, 2.457], [6.556, 6.355, 6.918], [0.065, 6.685, 6.122], [6.97, 6.018, 2.598], [8.928, 10.313, 6.601], [8.693, 5.876, 4.972], [1.322, 5.104, 10.104], [10.173, 7.973, 8.438]]}}, "structure_relaxed_by_dft": {"cubic_cell_side_angstrom": 11.143, "positions_angstrom": {"Al": [[3.742, 10.74, 5.19], [3.146, 3.343, 0.891], [3.42, 9.28, 2.771], [9.189, 1.672, 8.486], [1.019, 0.922, 7.833], [0.452, 0.355, 5.073], [2.641, 2.441, 5.555], [3.946, 7.561, 0.396], [2.046, 8.134, 9.541], [7.042, 11.14, 8.977], [5.561, 2.013, 5.246], [8.963, 4.314, 1.211], [4.186, 1.157, 7.868], [0.984, 8.508, 1.198], [3.944, 7.653, 5.49]], "B": [[6.047, 8.502, 1.885], [2.485, 2.766, 9.417], [6.861, 10.861, 4.959], [3.879, 9.6, 7.916], [2.302, 5.312, 5.208], [10.313, 10.665, 1.449], [0.717, 4.73, 1.711]], "O": [[5.532, 0.176, 5.121], [4.119, 9.095, 4.4], [6.771, 9.497, 2.396], [7.497, 9.993, 5.79], [2.649, 4.062, 4.989], [8.756, 3.173, 7.777], [5.196, 6.725, 6.132], [2.555, 1.659, 8.518], [2.989, 6.389, 4.417], [1.418, 5.762, 6.122], [8.45, 4.309, 5.307], [7.492, 0.645, 1.28], [2.247, 6.344, 9.716], [0.713, 0.938, 3.47], [2.394, 2.314, 2.02], [10.88, 5.431, 10.138], [5.595, 0.845, 8.704], [9.327, 7.562, 9.76], [8.177, 1.052, 9.902], [10.282, 6.139, 4.938], [1.864, 10.255, 5.061], [1.609, 3.789, 9.153], [2.793, 8.338, 6.616], [2.04, 8.079, 2.688], [3.047, 9.425, 8.942], [3.338, 2.762, 10.431], [8.261, 6.349, 3.465], [0.464, 8.41, 8.959], [0.382, 8.23, 5.799], [7.844, 6.776, 5.984], [4.689, 3.825, 1.456], [3.716, 10.762, 7.019], [1.332, 5.42, 2.748], [10.025, 0.572, 0.613], [7.518, 0.267, 3.892], [3.568, 6.317, 1.594], [1.194, 1.626, 6.162], [6.899, 9.521, 9.573], [4.683, 8.7, 1.652], [10.048, 10.942, 5.641], [10.833, 1.406, 8.727], [3.181, 1.205, 4.351], [9.333, 10.211, 2.334], [8.35, 0.259, 7.679], [0.983, 10.388, 7.37], [6.723, 7.105, 8.322], [9.376, 9.034, 7.489], [2.931, 10.833, 2.36], [11.0, 7.3, 0.777], [8.73, 2.869, 0.4], [2.393, 8.409, 0.137], [5.006, 7.68, 10.217], [6.976, 2.296, 6.122], [1.632, 4.513, 0.563], [6.545, 7.255, 1.636], [10.623, 4.312, 1.781], [5.093, 8.995, 7.815], [4.186, 2.219, 6.426], [5.651, 5.49, 3.375], [6.657, 4.742, 7.139], [7.253, 4.441, 2.026], [5.598, 2.816, 3.736], [10.429, 6.615, 7.524], [8.762, 5.874, 0.526], [0.351, 10.056, 1.375]], "Si": [[5.672, 3.975, 2.676], [2.532, 6.483, 2.787], [1.485, 9.274, 6.344], [9.967, 6.59, 10.899], [7.73, 3.609, 6.631], [2.227, 1.025, 2.92], [5.949, 8.317, 9.068], [8.619, 1.312, 0.303], [7.811, 10.732, 2.462], [6.558, 6.348, 6.909], [0.065, 6.676, 6.123], [6.983, 6.028, 2.578], [8.918, 10.304, 6.594], [8.697, 5.868, 4.96], [1.307, 5.096, 10.096], [10.162, 7.966, 8.433]]}}, "run_times": ["melt and quench on the learned potential PET-MAD-S 1.6 (with VASP's single points, to correct its pressure), 6 runs (100 to 103 atoms): 8,913 to 9,529 s each on 4 vCPUs (AMD EPYC).", "r²SCAN+rVV10 relaxation in VASP, 6 runs (100 to 103 atoms): 268 to 798 s each on 16 vCPUs (AMD EPYC).", "r²SCAN response to a field in VASP, 4 runs (100 to 103 atoms): 903 to 1,424 s each on 16 vCPUs (AMD EPYC).", "r²SCAN+rVV10 force constants in VASP, 4 runs (100 to 103 atoms): 553 to 749 s each on 16 vCPUs (AMD EPYC).", "r²SCAN+rVV10 elastic constants in VASP, 6 runs (100 to 103 atoms): 1,011 to 1,334 s each on 16 vCPUs (AMD EPYC).", "HSE06 levels in VASP, 4 runs (100 to 103 atoms): 108 to 148 s each on 16 vCPUs (AMD EPYC).", "r²SCAN optical spectrum in VASP, 4 runs (100 to 103 atoms): 651 to 762 s each on 16 vCPUs (AMD EPYC).", "r²SCAN response to a field in VASP (again, by damped steps, as the Born charges had missed their sum rule), 2 runs (103 atoms): 1,903 to 2,141 s each on 16 vCPUs (AMD EPYC)."]}